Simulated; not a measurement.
{"formula": "Pd5AlP", "space_group": "P4/mmm", "property": "optical response and colour of a metal", "method": {"name": "r²SCAN", "program": "dft", "known_error": "In our tests on 21 metals, its reflectance near 633 nm missed the measured one by 4 percentage points in the median, but by 19 to 28 in copper, TiN and AuAl₂, and in an earlier test by 38 in VN."}, "notes": ["The spectrum is that of independent particles, without local fields or spin–orbit coupling. The free electrons' damping isn't calculated, but taken as 0.1 eV. The transitions between bands are smeared by 0.1 eV, and their lifetimes, which would smooth peaks and dips, are left out.", "A reflectance is a flat surface's at normal incidence, and the colour is that of its mirror reflection in daylight. They and ε are means over polarisations. The film is free-standing and has that mean ε, and the sunlight is AM1.5G. The sphere is far smaller than the wavelength, and a value for a range is a mean over photon energy. The dip is the lowest clear local minimum from 390 to 750 nm, and its place is only rough.", "The lowest plasmon is taken as the first energy at which ε₁ rises through zero with an ε₂ under 2, or under 5 if that zero is sharp. The strongest peak of energy loss can lie far higher. Over 8 eV ε₁ often grazes zero, so the plasmon can be many eV wide, and another zero could have counted. Its energy hasn't been tested against measurement."], "values": {"unscreened_plasma_energy_of_free_electrons_eV": 3.32, "least_unscreened_plasma_energy_over_polarisations_eV": 3.1, "polarisation_of_plasmon_and_onset": "along c", "lowest_plasmon_eV": 17.39, "interband_onset_eV": null, "reflectance_percent": {"450 nm": 62, "550 nm": 65, "633 nm": 62, "650 nm": 62}, "permittivity_at_633_nm": {"ε1": -3.2, "ε2": 30}, "dip_in_reflectance": {"wavelength_nm": 720, "reflectance_percent": 61}, "interband_ε2": {"0.5 eV": 12, "0.75 eV": 25, "1 eV": 38, "1.25 eV": 67, "1.5 eV": 37, "2 eV": 30, "3 eV": 11, "5 eV": 4.8}, "plasmonic_quality_−ε1/ε2_at_633_nm": 0.11, "colour_CIELAB": {"L*": 84, "a*": -3, "b*": 2, "C*": 4}, "sunlight_absorbed_by_an_opaque_piece_percent": 38, "daylight_through_a_10_nm_film_percent": 16, "width_of_hyperbolic_range_eV": 0.0, "absorption_of_a_small_sphere_in_water_um2_per_um3": {"400 to 700 nm": 15, "700 to 1350 nm": 3.1}, "mean_interband_ε2_from_800_to_2500_nm": 38}, "structure": {"cell": {"a": 3.896, "c": 6.759}, "sites": [["Pd", "1a", 0, 0, 0], ["Pd", "4i", 0, 0.5, 0.289], ["Al", "1c", 0.5, 0.5, 0], ["P", "1b", 0, 0, 0.5]], "relaxed_in": "r²SCAN", "starting_structure": "a calculated one, made by putting other elements into a structure from the Materials Project or the Crystallography Open Database and relaxing it with the learned potential PET-OMat"}, "ground_state": {"method": "r²SCAN", "program": "dft", "energy_above_hull_meV_per_atom": 0, "magnetic_order": "none"}, "notes_on_the_results": {"notes": ["The free electrons' plasma energy is 3.32 eV (3.1 across c and 3.7 along c). The plasmon is given for light polarised along c, where the crystal conducts best. That polarisation's ε₁ first rises through zero at 0.53 eV, but with an ε₂ of 17 that is too damped to count as a plasmon. The lowest zero that is sharp, or has little loss, is the plasmon at 17.39 eV.", "Up to 8 eV, the mean ε₂ of the transitions between bands has a local peak of 68 at 1.2 eV. For light polarised along c, the ε₂ of the transitions between bands is already over 1 at 0.3 eV, the lowest energy that is looked at, so no onset is given. A clear window, in which it stays under 1 just above the plasmon, is looked for only where the plasmon lies under 5 eV.", "At 633 nm, by axis, ε is −5.9 + 32i across c and 2.2 + 26i along c. Depending on the polarisation, it reflects 64% across c and 57% along c, a contrast of 8 points by the unrounded values.", "Between 0.5 and 5 eV, a small sphere of it in water absorbs with its most prominent peak at 4.68 eV, where its cross-section for each volume is 83 μm² per μm³ and ε is −1.2 + 4.4i. The sphere's plasmon needs ε₁ near −3.5 and a small ε₂.", "From 1.67 eV to 2.17 eV, ε₁ is negative for one polarisation and positive for another, and that is the widest of several such stretches. But to count as hyperbolic it has to be larger in size than ε₂ in both, and no such range is 0.05 eV wide. Within that stretch it comes nearest at 2.04 eV, where ε is −7.5 + 31i across c and 2.9 + 27i along c."]}, "run_times": {"this_property": ["r²SCAN single point with independent-particle optics (7 atoms, 576 k-points, 107 bands, k·p interpolation between the k-points): 61 s on 4 vCPUs (AMD EPYC)."]}}